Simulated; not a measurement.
{"formula": "CaBiO2F", "space_group": "P2_1/m", "property": "large polarons", "method": {"name": "r²SCAN, by Fröhlich's model and Feynman's solution of it, from the band masses, the Born charges and the vibrations at Γ", "program": "dft", "known_error": "In our tests on six simple semiconductors and halides, the electrons' coupling lay within 20% of the value that follows from measurements in five (listed by Devreese, arXiv:cond-mat/0004497) and was half of it in CuCl (whose measured phonon we took from memory), and holes, edges of d or f bands and compounds of Pb, Bi or Po weren't tested."}, "notes": ["Spin–orbit coupling is left out. Where an edge is made of the levels of Bi, other than s levels, it can change that carrier's mass severalfold, and the other values change with the mass.", "Masses are in electron masses, at the polar phonons' energy from each band edge, and α is the Fröhlich coupling. The model leaves out short-range forces, which can trap a carrier whatever its α.", "Here k is in the reciprocal vectors of the cell that is given.", "The remaining notes are on the crystal's structure and ground state.", "With spin–orbit coupling a gap in r²SCAN is usually too narrow, so it needn't be nearer the real one than the gap without."], "structure": {"cell": {"a": 6.124, "b": 3.955, "c": 7.905, "beta": 118.42}, "sites": [["Ca", "2e", 0.2131, 0.25, 0.4583], ["Bi", "2e", 0.2148, 0.25, 0.9563], ["O", "2e", 0.9637, 0.25, 0.0864], ["O", "2e", 1.0362, 0.25, 0.6611], ["F", "2e", 0.5271, 0.25, 0.3781]], "relaxed_in": "r²SCAN", "starting_structure": "a calculated one from the Open Quantum Materials Database"}, "values": {"electron_frohlich_coupling": 2.96, "electron_polaron_binding_meV": 164, "electron_polaron_mass_m_e": 2.0, "hole_frohlich_coupling": null, "hole_polaron_binding_meV": null, "hole_polaron_mass_m_e": null, "mean_longitudinal_polar_phonon_meV": 53}, "ground_state": {"method": "r²SCAN", "program": "dft", "energy_above_hull_meV_per_atom": 51, "magnetic_order": "none"}, "notes_on_the_results": {"notes": ["ε∞ is 3.80 and ε₀ is 11.2, and 1/ε∞ − 1/ε₀, as a mean over directions, is 0.171. The longitudinal polar modes that screen most lie between 32 and 79 meV.", "Electrons, at a point near k = (0.5, 0.38, −0.47): the conductivity mass is 0.82, and α uses ⟨√m⟩² = 1.0. Summed over the polar modes, α is 2.96, and with a mean phonon of 53 meV the length √(ħ/2mω) is 8.3 Å. The polaron is bound by 164 meV, and its mass is 2.0. With the band's anisotropy, the coupling is taken to add to the polaron's mass as α = 3.90 would in a round band. By direction and band, the masses run from about 0.53 to 9.3 or more, so one mass stands for them only roughly.", "Holes, at Γ: the conductivity mass is 1.4, and α uses ⟨√m⟩² = 1.9. Summed over the polar modes, α is 4.00, and with a mean phonon of 54 meV the length √(ħ/2mω) is 6.1 Å. The polaron is bound by 227 meV, and its mass is 15. With the band's anisotropy, the coupling is taken to add to the polaron's mass as α = 6.69 would in a round band. By direction and band, the masses run from about 0.65 to 130 or more, so one mass stands for them only roughly. The polaron's mass is unsure, since at so strong a coupling it rises steeply with any error in α, and the carrier may trap itself. None of these numbers for the holes counts as a value, since in r²SCAN another valley at a point near k = (0.02, 0, −0.39), or a flat stretch of the band, lies within 0.05 eV of their edge, and the model leaves that out.", "The remaining notes are on the crystal's structure and ground state.", "Without spin–orbit coupling, a wide gap in r²SCAN of an oxide of Bi is typically within about 10% of the measured edge of absorption."]}, "run_times": {"this_property": ["r²SCAN DFPT Γ-point phonons, permittivity and Born charges with their ground state (10 atoms, 48 k-points, further k-points of its own for the field's response): 26 s on 16 vCPUs (Intel Xeon).", "r²SCAN single point with band energies (10 atoms, 48 k-points, bands at 393 k-points): 8 s on 16 vCPUs (Intel Xeon).", "r²SCAN single point with band energies, 4 runs (10 atoms, 48 k-points): from 5 s (bands at 1 k-point) to 12 s (bands at 22 k-points) on 4 vCPUs (Intel Xeon), summing to 37 s.", "Together these used 12 vCPU-minutes."]}}